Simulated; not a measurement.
{"step": "Cu(Me-amd)* + O* → Cu* + CH3NC(CH3)(O)NCH3*", "abbreviations": {"Me-amd": "N,N'-dimethylacetamidinate, C4H9N2"}, "face": "Cu(111)", "about": "Part of a network of reactions for the thermal atomic layer deposition of Cu on itself. The slab was cut from the crystal at rev-vdW-DF2's lattice (a = 3.608 Å), and is 6.2 Å thick, with its lowest 50% of atoms held. In rev-vdW-DF2's tests of this slab with Cl, CO and an adatom, a finer k-mesh than the energies' moved an energy of adsorption by up to 0.02 eV (1.4%), a wider cell (where the site was the same) by 0.03 eV (2.2%), and more held layers by 0.04 eV (3.0%), where the percentages are of those energies' mean size.", "method": "Plane-wave PAW DFT in our DFT code. rev-vdW-DF2 made the structures and vibrations, from starts that learned potentials proposed, and r²SCAN+rVV10, optB88-vdW and RPBE are single points on those structures. optB88-vdW is close kin to rev-vdW-DF2, so their agreement shows little, and RPBE has no dispersion, so it binds large fragments too weakly. A star marks what is adsorbed. Each fragment is alone in its cell on a clean face, where a film that grows is crowded and rough. Energies are electronic, with no zero-point energy unless they say so. The slab is Cu64, with its lowest 32 atoms held, in a cell of 0.90 nm² by 25 Å, with a dipole correction. Its k-mesh is 2×2 shifted for structures and 4×4 shifted for energies, which are extrapolated from a Gaussian smearing of 0.2 eV. Each energy had a search for lower electronic states. rev-vdW-DF2's also tested for a magnet, and the other methods have spin only where it found one. Wavenumbers are with the slab held still, so by the reduced mass the stretch of a bond to one of its atoms is too low, by up to about half where that atom is much the lighter. Reactants and products are each at their lowest found, and apart, from runs that aren't among those timed here. For a metal complex that any cycle doses, a whole silane, H2, O2, O3 and N2O, that is only among the forms in which it lands from the gas. Atoms count as bonded within 1.22 times the sum of their covalent radii plus 0.1 Å, and hollows of different stacking aren't told apart.", "search": "The learned potential PET-MAD began 32 scans, and refined the lowest. DFT tried 1 of the lowest paths, and a lower one may exist. Moves between sites and conformers are taken to be faster than the step. One calculator jumped between all these structures, which is the likely cause of any warning on its trajectory's energy.", "known_errors": ["Against 15 barriers of small molecules on Ru, Rh, Ir and NiAl, derived from measurements (three are those of functionals that match molecular beams, one of them RPBE), the mean absolute error was 0.41 eV (46% of the mean size) in rev-vdW-DF2, 0.50 (55%) in r²SCAN+rVV10, 0.35 (39%) in optB88-vdW and 0.16 (18%) in RPBE. On average rev-vdW-DF2 put the 7 from the gas 0.56 eV (77%) too low, the 5 splittings on the surface 0.29 eV (31%) too low and the 3 recombinations 0.28 eV (22%) too high. In rev-vdW-DF2, 29 differences between them of over 0.2 eV (0.87 on average) were 58% off, and 86% had the right sign. So rev-vdW-DF2 missed our pass mark (0.2 eV and 25%, with differences under 50% off and 85% right in sign). RPBE met it. Trends between faces are barely tested. No measured case had a halogen, a precursor or a large ligand, or was on Mo or a silicide.", "In all 26 whole reactions that were checked against tabulated enthalpies (of metal halides, carbonyls and RuO₄), all four methods put the way from the gaseous precursor to the film too far uphill, by a mean 1.6 to 1.9 eV a molecule (47% to 57% of the mean size). Their spread doesn't show this error, and how it's shared among the steps is unknown.", "A random 162 steps were searched again on PET-MAD alone, about three times as hard and from another seed. In rev-vdW-DF2 its top was over 0.1 eV lower (about 14% of a typical barrier) in 24, and that much higher in 11. Only 10 of the lower ones were converged saddles that lead to the products, and those were at most 0.5 eV lower.", "As a test of the program alone, VASP made r²SCAN+rVV10 single points on the same structures for 1099 steps of smaller fragments without spin. Its barriers differed from our DFT code's by a mean 0.004 eV (0.6% of their mean size), and by at most 0.03."], "outcome": "In DFT a rough band between a minimum of the reactants and one of the products showed no saddle above both, so the top is the highest minimum on it.", "top_above_the_reactants_eV": {"rev-vdW-DF2": 1.46, "r²SCAN+rVV10": 1.58, "optB88-vdW": 1.49, "RPBE": 1.72, "range": "0.26 eV, 17% of their mean size (0.12 eV without RPBE)"}, "reaction_energy_eV": {"rev-vdW-DF2": 1.24, "r²SCAN+rVV10": 1.41, "optB88-vdW": 1.29, "RPBE": 1.37, "range": "0.17 eV, 13% of their mean size (0.17 eV without RPBE)", "signs": "agree"}, "rates": {"about": "By transition-state theory, at kT/h over the highest in free energy of the top and the two sides, with no tunnelling, diffusion or count of equivalent paths. Where two fragments meet, a constant is per site, and is to be multiplied by both coverages. The adsorbate's atoms vibrate harmonically on a rigid slab, with imaginary modes and those under 50 cm⁻¹ raised to that, which understates the entropy of what is loosely bound.", "°C": [200, 300, 400], "forward": {"rev-vdW-DF2_zero_point_change_to_the_top_eV": -0.03, "rev-vdW-DF2_prefactor_over_the_top_at_300_°C_per_s": "2.5e+12", "log10_rate_constant_per_s": {"rev-vdW-DF2": [-2.9, -0.2, 1.8], "r²SCAN+rVV10": [-4.2, -1.2, 0.8], "optB88-vdW": [-3.1, -0.4, 1.6], "RPBE": [-5.6, -2.4, -0.1], "range": [2.7, 2.2, 1.9], "range_without_RPBE": [1.3, 1.0, 1.0]}}, "backward": {"rev-vdW-DF2_zero_point_change_to_the_top_eV": -0.01, "rev-vdW-DF2_prefactor_over_the_top_at_300_°C_per_s": "1.7e+13", "log10_rate_constant_per_s": {"rev-vdW-DF2": [10.9, 11.4, 11.8], "r²SCAN+rVV10": [11.4, 11.8, 12.1], "optB88-vdW": [11.2, 11.6, 11.9], "RPBE": [9.5, 10.3, 10.8], "range": [1.9, 1.5, 1.3], "range_without_RPBE": [0.5, 0.4, 0.3]}}}, "in_rev-vdW-DF2": {"apart": {"Cu(Me-amd)*": "Cu to 4 Cu; N to 1 Cu (×2)", "O*": "O to 3 Cu", "Cu*": "Cu to 3 Cu", "CH3NC(CH3)(O)NCH3*": "N to 2 Cu (×2); O to 1 Cu"}, "along_the_path": {"before": {"eV_against_the_top_on_the_structures_mesh": -1.42, "parting_Cu1–N6_Å": 2.0, "forming_C7–O17_Å": 3.66, "bonded": "Cu to 3 Cu; N to 1 Cu (×2); O to 3 Cu"}, "top": {"eV_against_the_top_on_the_structures_mesh": 0.0, "parting_Cu1–N6_Å": 4.1, "forming_C7–O17_Å": 1.46, "bonded": "Cu to 3 Cu; N to 1 Cu; N to 2 Cu; O to 2 Cu"}, "after": {"eV_against_the_top_on_the_structures_mesh": 0.0, "parting_Cu1–N6_Å": 4.1, "forming_C7–O17_Å": 1.46, "bonded": "Cu to 3 Cu; N to 1 Cu; N to 2 Cu; O to 2 Cu"}}, "at_the_top": {"bonds_to_the_slab_Å": {"Cu1–Cu(s)": [2.37, 2.39, 2.39], "N6–Cu(s)": [2.0], "N12–Cu(s)": [2.0, 2.03], "O17–Cu(s)": [1.98, 2.03]}, "own_bonds_Å": {"C2–N6": 1.46, "N6–C7": 1.48, "C7–C8": 1.53, "C7–N12": 1.48, "N12–C13": 1.47, "C7–O17": 1.46}, "bader_charge_e": -1.32, "bader_charges_e": {"Cu1": 0.01, "C2": 0.31, "N6": -0.96, "C7": 0.98, "C8": 0.03, "N12": -0.99, "C13": 0.32, "O17": -1.03}, "work_function_eV": {"clean": 5.02, "with_it": 4.2}, "d_band_centre_of_the_bonded_atoms_when_clean_eV": -2.44, "largest_move_of_a_slab_atom_Å": 0.36, "wavenumbers_cm-1": "73 81 87 90 112 140 179 181 203 218 256 268 279 330 361 378 434 451 519 534 595 690 733 803 1003 1015 1045 1055 1070 1076 1091 1121 1170 1338 1375 1386 1401 1409 1423 1428 1447 1451 2833 2869 2906 2926 2943 2958 2965 3032 3046", "structure_Å": "Cu1 0.00 0.00 1.86; C2 0.64 -4.43 2.77; H3 1.52 -3.86 2.45; H4 0.45 -4.17 3.83; H5 0.89 -5.51 2.72; N6 -0.50 -4.07 1.93; C7 -1.72 -4.88 2.19; C8 -1.89 -5.29 3.65; H9 -2.85 -5.82 3.76; H10 -1.88 -4.43 4.34; H11 -1.09 -5.98 3.93; N12 -2.90 -4.16 1.65; C13 -3.64 -3.39 2.66; H14 -4.44 -2.81 2.16; H15 -4.13 -4.04 3.40; H16 -2.99 -2.67 3.18; O17 -1.56 -6.14 1.47; Cu(s) 1.33 -0.74 0.01; Cu(s) 0.03 1.51 0.01; Cu(s) -1.26 -0.75 -0.01; Cu(s) 0.01 -2.95 0.35; Cu(s) -3.83 -5.11 0.16; Cu(s) -2.53 -2.96 0.06; Cu(s) -2.54 -7.36 0.18; Cu(s) -1.00 -5.18 -0.17"}}, "run_times": ["a search for a fragment's poses with the learned potential PET-MAD (80 atoms): 1,323 s on 16 vCPUs (AMD EPYC).", "a search for a step's saddles with the learned potential PET-MAD (81 atoms): 1,747 s on 16 vCPUs (Intel Xeon).", "rev-vdW-DF2 search for a saddle and its ends in our DFT code, with the learned potential PET-MAD choosing the steps (81 atoms): 2,956 s on 16 vCPUs (Intel Xeon).", "rev-vdW-DF2 relaxation of a slab in our DFT code (64 atoms): 33 s on 16 vCPUs (AMD EPYC).", "rev-vdW-DF2 single point on a slab in our DFT code, with a search for lower electronic states, 3 runs (64 to 81 atoms): 22 to 350 s each on 16 vCPUs (AMD EPYC).", "r²SCAN+rVV10 single point on a slab in our DFT code, with a search for lower electronic states, 2 runs (64 to 81 atoms): 210 to 419 s each on 16 vCPUs (AMD EPYC, Intel Xeon).", "optB88-vdW single point on a slab in our DFT code, with a search for lower electronic states, 2 runs (64 to 81 atoms): 73 to 152 s each on 16 vCPUs (Intel Xeon).", "RPBE single point on a slab in our DFT code, with a search for lower electronic states, 2 runs (64 to 81 atoms): 48 to 50 s each on 16 vCPUs (AMD EPYC).", "rev-vdW-DF2 force constants of an adsorbate by finite differences in our DFT code, 3 runs (81 atoms): 629 to 847 s each on 16 vCPUs (AMD EPYC, Intel Xeon)."]}